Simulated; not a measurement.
{"series": "Wet etching by Br₂, as an oxidant, with 3 further water molecules: Si–SiH₃, with H or SiH₃ on the centre", "what_changes": "the number of SiH₃ groups on the centre", "about": "These values are gathered from the members' own records, and the series may have further members that aren't given here. A pair of members is compared in the methods that have both. The methods disagree on it if two put it in opposite orders, each by more than any stated margin, and it's otherwise too close to tell if one is within that margin. Signs are counted likewise. A percentage is null where the mean size is within the margin. Agreement between methods doesn't show that they're right.", "quantities": [{"quantity": "the free-energy barrier at 25 °C, in kJ/mol, as the largest rise from the separate reactants, their complex or an intermediate", "methods_and_checks": ["Each cluster is a free molecule, whose name gives the bond that breaks after a dash, or as atoms 1 and 2 of its SMILES, and one step's rate isn't a film's etch rate. The functionals' values are def2-TZVPD single points by PySCF 2.15.1, in SMD water unless another continuum is named, on B3LYP-D4's structures, which a learned potential proposed, and with B3LYP-D4's vibrations. Any CCSD(T) is Psi4 1.11's DLPNO, with MP2's correction to the basis limit and ωB97M-V's solvation. The separate reactants are the cluster alone, and the etchant with its waters, each at 1 mol/L but for water, which is pure. Every method's barrier is along the path whose top is the lowest found by ωB97M-V, though it may start from a minimum beside that path, and every method's highest free energy is on that same path, which needn't be the lowest by the other methods. These calculations missed their check against measurements. ωB97M-V's barriers are 13 kJ/mol (17%) off on average for molecules in water, and order 49 of 53 clearly different pairs rightly, but its differences are about as far off as the measured ones are large. Against films' etch rates it's 27 kJ/mol (30%) off for Si, Ge and their compounds, and 44 (54%) too low for metals' oxides. It orders only 24 of 35 clear pairs of films rightly, and wrongly makes nitride faster than silica in dilute HF, and Ge slower than Si in H₂O₂.", "The products' complex is the lowest oxidised form that was found, which may lie further steps beyond the last saddle."], "members": [{"member": "SiH₃–SiH₃", "note": "Oxidation in one step.", "ωB97M-V": 90.9, "PBE0-D3(BJ)": 62.9, "r²SCAN-D4": 52.4, "LC-ωPBE-D3(BJ)": 101.6, "ωB97M-V in C-PCM": 90.1}, {"member": "SiH₂(SiH₃)–SiH₃", "note": "Oxidation in one step. Its record lists a doubt.", "ωB97M-V": 88.9, "PBE0-D3(BJ)": 61.6, "r²SCAN-D4": 51.8, "LC-ωPBE-D3(BJ)": 98.6, "ωB97M-V in C-PCM": 87.9}], "agreement": {"margin": 4.0, "all methods": {"on_each_member's_sign": {"agree": 2, "disagree": 0}, "on_each_pair's_order": {"agree": 0, "disagree": 0, "too_close_to_tell": 1}}, "PBE0-D3(BJ) against ωB97M-V": {"on_each_member's_sign": {"agree": 2, "disagree": 0}, "on_each_pair's_order": {"agree": 0, "disagree": 0, "too_close_to_tell": 1}, "mean_difference": -27.7, "mean_absolute_difference_as_percent_of_the_mean_size": 30.8, "mean_absolute_difference_in_changes_between_members_as_percent_of_their_mean_size": null}, "r²SCAN-D4 against ωB97M-V": {"on_each_member's_sign": {"agree": 2, "disagree": 0}, "on_each_pair's_order": {"agree": 0, "disagree": 0, "too_close_to_tell": 1}, "mean_difference": -37.8, "mean_absolute_difference_as_percent_of_the_mean_size": 42.0, "mean_absolute_difference_in_changes_between_members_as_percent_of_their_mean_size": null}, "LC-ωPBE-D3(BJ) against ωB97M-V": {"on_each_member's_sign": {"agree": 2, "disagree": 0}, "on_each_pair's_order": {"agree": 0, "disagree": 0, "too_close_to_tell": 1}, "mean_difference": 10.2, "mean_absolute_difference_as_percent_of_the_mean_size": 11.3, "mean_absolute_difference_in_changes_between_members_as_percent_of_their_mean_size": null}, "ωB97M-V in C-PCM against ωB97M-V": {"on_each_member's_sign": {"agree": 2, "disagree": 0}, "on_each_pair's_order": {"agree": 0, "disagree": 0, "too_close_to_tell": 1}, "mean_difference": -0.9, "mean_absolute_difference_as_percent_of_the_mean_size": 1.0, "mean_absolute_difference_in_changes_between_members_as_percent_of_their_mean_size": null}}}, {"quantity": "the path's highest free energy above the separate reactants at 25 °C, in kJ/mol", "methods_and_checks": ["Each cluster is a free molecule, whose name gives the bond that breaks after a dash, or as atoms 1 and 2 of its SMILES, and one step's rate isn't a film's etch rate. The functionals' values are def2-TZVPD single points by PySCF 2.15.1, in SMD water unless another continuum is named, on B3LYP-D4's structures, which a learned potential proposed, and with B3LYP-D4's vibrations. Any CCSD(T) is Psi4 1.11's DLPNO, with MP2's correction to the basis limit and ωB97M-V's solvation. The separate reactants are the cluster alone, and the etchant with its waters, each at 1 mol/L but for water, which is pure. Every method's barrier is along the path whose top is the lowest found by ωB97M-V, though it may start from a minimum beside that path, and every method's highest free energy is on that same path, which needn't be the lowest by the other methods. These calculations missed their check against measurements. ωB97M-V's barriers are 13 kJ/mol (17%) off on average for molecules in water, and order 49 of 53 clearly different pairs rightly, but its differences are about as far off as the measured ones are large. Against films' etch rates it's 27 kJ/mol (30%) off for Si, Ge and their compounds, and 44 (54%) too low for metals' oxides. It orders only 24 of 35 clear pairs of films rightly, and wrongly makes nitride faster than silica in dilute HF, and Ge slower than Si in H₂O₂.", "The products' complex is the lowest oxidised form that was found, which may lie further steps beyond the last saddle."], "members": [{"member": "SiH₃–SiH₃", "ωB97M-V": 90.9, "PBE0-D3(BJ)": 62.9, "r²SCAN-D4": 52.4, "LC-ωPBE-D3(BJ)": 101.6, "ωB97M-V in C-PCM": 90.1}, {"member": "SiH₂(SiH₃)–SiH₃", "ωB97M-V": 88.9, "PBE0-D3(BJ)": 61.6, "r²SCAN-D4": 51.8, "LC-ωPBE-D3(BJ)": 98.6, "ωB97M-V in C-PCM": 87.9}], "agreement": {"margin": 4.0, "all methods": {"on_each_member's_sign": {"agree": 2, "disagree": 0}, "on_each_pair's_order": {"agree": 0, "disagree": 0, "too_close_to_tell": 1}}, "PBE0-D3(BJ) against ωB97M-V": {"on_each_member's_sign": {"agree": 2, "disagree": 0}, "on_each_pair's_order": {"agree": 0, "disagree": 0, "too_close_to_tell": 1}, "mean_difference": -27.7, "mean_absolute_difference_as_percent_of_the_mean_size": 30.8, "mean_absolute_difference_in_changes_between_members_as_percent_of_their_mean_size": null}, "r²SCAN-D4 against ωB97M-V": {"on_each_member's_sign": {"agree": 2, "disagree": 0}, "on_each_pair's_order": {"agree": 0, "disagree": 0, "too_close_to_tell": 1}, "mean_difference": -37.8, "mean_absolute_difference_as_percent_of_the_mean_size": 42.0, "mean_absolute_difference_in_changes_between_members_as_percent_of_their_mean_size": null}, "LC-ωPBE-D3(BJ) against ωB97M-V": {"on_each_member's_sign": {"agree": 2, "disagree": 0}, "on_each_pair's_order": {"agree": 0, "disagree": 0, "too_close_to_tell": 1}, "mean_difference": 10.2, "mean_absolute_difference_as_percent_of_the_mean_size": 11.3, "mean_absolute_difference_in_changes_between_members_as_percent_of_their_mean_size": null}, "ωB97M-V in C-PCM against ωB97M-V": {"on_each_member's_sign": {"agree": 2, "disagree": 0}, "on_each_pair's_order": {"agree": 0, "disagree": 0, "too_close_to_tell": 1}, "mean_difference": -0.9, "mean_absolute_difference_as_percent_of_the_mean_size": 1.0, "mean_absolute_difference_in_changes_between_members_as_percent_of_their_mean_size": null}}}, {"quantity": "the free energy of the whole reaction with the neutral reagent, between separate molecules with no explicit water at 25 °C, in kJ/mol", "methods_and_checks": ["Each cluster is a free molecule, whose name gives the bond that breaks after a dash, or as atoms 1 and 2 of its SMILES, and one step's rate isn't a film's etch rate. The functionals' values are def2-TZVPD single points by PySCF 2.15.1, in SMD water unless another continuum is named, on B3LYP-D4's structures, which a learned potential proposed, and with B3LYP-D4's vibrations. Any CCSD(T) is Psi4 1.11's DLPNO, with MP2's correction to the basis limit and ωB97M-V's solvation. The separate reactants are the cluster alone, and the etchant with its waters, each at 1 mol/L but for water, which is pure.", "Against eight measured equilibria, ωB97M-V's net reactions are 28 kJ/mol (109%) too favourable for the four in which HF replaces a borate's OH, and 6 (47%) off on average for the rest."], "members": [{"member": "SiH₃–SiH₃", "ωB97M-V": -277.2, "PBE0-D3(BJ)": -262.4, "r²SCAN-D4": -269.2, "LC-ωPBE-D3(BJ)": -274.3, "CCSD(T)": -272.3, "ωB97M-V in C-PCM": -274.5}, {"member": "SiH₂(SiH₃)–SiH₃", "ωB97M-V": -273.4, "PBE0-D3(BJ)": -258.4, "r²SCAN-D4": -264.9, "LC-ωPBE-D3(BJ)": -270.2, "CCSD(T)": -267.9, "ωB97M-V in C-PCM": -270.7}], "agreement": {"margin": 4.0, "all methods": {"on_each_member's_sign": {"agree": 2, "disagree": 0}, "on_each_pair's_order": {"agree": 0, "disagree": 0, "too_close_to_tell": 1}}, "PBE0-D3(BJ) against ωB97M-V": {"on_each_member's_sign": {"agree": 2, "disagree": 0}, "on_each_pair's_order": {"agree": 0, "disagree": 0, "too_close_to_tell": 1}, "mean_difference": 14.9, "mean_absolute_difference_as_percent_of_the_mean_size": 5.4, "mean_absolute_difference_in_changes_between_members_as_percent_of_their_mean_size": null}, "r²SCAN-D4 against ωB97M-V": {"on_each_member's_sign": {"agree": 2, "disagree": 0}, "on_each_pair's_order": {"agree": 0, "disagree": 0, "too_close_to_tell": 1}, "mean_difference": 8.25, "mean_absolute_difference_as_percent_of_the_mean_size": 3.0, "mean_absolute_difference_in_changes_between_members_as_percent_of_their_mean_size": null}, "LC-ωPBE-D3(BJ) against ωB97M-V": {"on_each_member's_sign": {"agree": 2, "disagree": 0}, "on_each_pair's_order": {"agree": 0, "disagree": 0, "too_close_to_tell": 1}, "mean_difference": 3.05, "mean_absolute_difference_as_percent_of_the_mean_size": 1.1, "mean_absolute_difference_in_changes_between_members_as_percent_of_their_mean_size": null}, "CCSD(T) against ωB97M-V": {"on_each_member's_sign": {"agree": 2, "disagree": 0}, "on_each_pair's_order": {"agree": 0, "disagree": 0, "too_close_to_tell": 1}, "mean_difference": 5.2, "mean_absolute_difference_as_percent_of_the_mean_size": 1.9, "mean_absolute_difference_in_changes_between_members_as_percent_of_their_mean_size": null}, "ωB97M-V in C-PCM against ωB97M-V": {"on_each_member's_sign": {"agree": 2, "disagree": 0}, "on_each_pair's_order": {"agree": 0, "disagree": 0, "too_close_to_tell": 1}, "mean_difference": 2.7, "mean_absolute_difference_as_percent_of_the_mean_size": 1.0, "mean_absolute_difference_in_changes_between_members_as_percent_of_their_mean_size": null}}}]}